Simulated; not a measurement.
{"formula": "ScInS3", "space_group": "Cmc2_1", "property": "one free layer's structure and bands, and the energy to peel it off the crystal", "method": {"name": "r²SCAN+rVV10, with HSE06 for the gap that is marked so", "program": "dft", "known_error": "In our tests its exfoliation energies lay within the wide scatter of measurements for three crystals and 35% under the one measurement for a fourth, the gaps of 11 monolayers were on average a fifth narrower than tunnelling spectra give on a substrate (which itself narrows them), and the ionisation energies of three dichalcogenides were within 0.15 eV of the usual values on a substrate, so that with the narrow gaps their affinities came out 0.4 to 0.6 eV too large, while wide-gap BN's ionisation energy was 1.5 eV too small. Those tests were all without HSE06."}, "notes": ["The layer's values leave out spin–orbit coupling.", "The shortest contact between the crystal's layers is S–S.", "The layer was relaxed with about 14 Å of vacuum between its images, keeping its symmetry, and wasn't tested for distortions or unstable vibrations. Its cell is converged to about 0.3% by its stress, with any steps made between relaxations in fixed cells.", "The space group and the ground state are the bulk crystal's, as are the sizes of the errors in the later notes, though their warnings about the method hold for the layer too.", "The remaining notes are on the crystal's structure and ground state.", "The gap in r²SCAN+rVV10 is typically 20 to 30% too narrow, by our tests."], "caution": "Some of these results are doubtful; see the notes after them.", "structure": {"free_layer": {"layer_group_in_its_standard_setting": "pm2_1n", "cell": {"a": 3.858, "b": 6.338, "gamma": 90.0}, "columns": ["element", "x", "y", "height_Å"], "atoms": [["Sc", 0.5, 0.5292, -1.552], ["Sc", 0.0, 0.0292, 1.552], ["In", 0.0, 0.9702, -2.573], ["In", 0.5, 0.4702, 2.573], ["S", 0.5, 0.7907, -3.584], ["S", 0.0, 0.3486, -2.746], ["S", 0.0, 0.7579, -0.413], ["S", 0.5, 0.2579, 0.413], ["S", 0.5, 0.8486, 2.746], ["S", 0.0, 0.2907, 3.584]], "relaxed_in": "r²SCAN+rVV10"}, "bulk_crystal": {"cell": {"a": 3.87, "b": 19.01, "c": 6.332}, "sites": [["Sc", "4a", 0, 0.1698, 0], ["In", "4a", 0, 0.3896, 0.0615], ["S", "4a", 0, 0.0602, 0.7466], ["S", "4a", 0, 0.2738, 0.267], ["S", "4a", 0, 0.3923, 0.682]], "relaxed_in": "r²SCAN+rVV10", "starting_structure": "a calculated one from the Alexandria database"}}, "values": {"exfoliation_energy_meV_per_Å2": 17.8, "exfoliation_energy_meV_per_atom": 44, "layer_band_gap_eV": 2.37, "layer_gap_is_direct": null, "layer_least_direct_gap_eV": 2.4, "layer_least_direct_gap_at": "Γ", "layer_band_gap_hse06_eV": 3.08, "layer_ionisation_energy_eV": 6.89, "layer_electron_affinity_eV": 4.52, "layer_magnetic_order": "none", "layer_thickness_between_outermost_nuclei_Å": 7.17, "layer_strain_when_freed_percent": {"least": -0.3, "greatest": 0.1}, "layer_spacing_in_the_crystal_Å": 9.51, "shortest_contact_between_layers_Å": 3.75}, "ground_state": {"method": "r²SCAN+rVV10", "program": "dft", "energy_above_hull_meV_per_atom": 52, "magnetic_order": "none"}, "notes_on_the_results": {"notes": ["The layer's gap comes out indirect, with its valence top at Γ and its conduction bottom at S, but by under 0.1 eV, too little for the method to settle.", "In HSE06, by the DFT code, at the same positions and without spin–orbit coupling, the layer's gap is 3.08 eV, direct or nearly so. The crystal's gap in HSE06 is 2.67 eV."]}, "run_times": {"this_property": ["r²SCAN+rVV10 single point, 8 runs (10 atoms): from 14 s to 45 s (both of those: 72 k-points) on 4 vCPUs, summing to 3.4 min.", "r²SCAN+rVV10 relaxation in a fixed cell, 4 runs (10 atoms, 24 k-points, cell with vacuum): from 41 s (3 steps) to 4.5 min (6 steps) on 4 vCPUs, summing to 8.1 min.", "r²SCAN+rVV10 single point with band energies (10 atoms, 24 k-points, bands at 53 k-points, cell with vacuum): 22 s on 16 vCPUs (Intel Xeon).", "r²SCAN+rVV10 single point with band energies, 3 runs (10 atoms, 24 k-points, cell with vacuum): from 34 s (bands at 18 k-points) to 36 s (bands at 14 k-points) on 4 vCPUs (Intel Xeon), summing to 1.8 min.", "HSE06 single point with band energies, 2 runs (10 atoms): 30 s (36 k-points, bands at 1 k-point) and 77 s (18 k-points, bands at 2 k-points) on 16 vCPUs (AMD EPYC).", "Together these used 87 vCPU-minutes."]}}